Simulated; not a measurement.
{"formula": "K4ZrS4", "space_group": "P-1", "property": "electric field gradients and quadrupole couplings", "method": {"name": "r²SCAN+rVV10", "program": "dft", "known_error": "In our tests on 74 crystals, 83 quadrupole couplings of various elements lay typically 10% from the measured ones, and within 25% four times in five, though small ones can be far off."}, "notes": ["The gradients are for atoms at rest. Vzz is the tensor's principal value of largest size. A coupling is the size of eQVzz/h, for the isotope's tabulated quadrupole moment Q (Stone, IAEA, INDC(NDS)-0833, 2021). A site's number counts its element's sites in the structure's order.", "The remaining notes are on the crystal's structure and ground state.", "The gap in r²SCAN+rVV10 is typically 20 to 30% too narrow, by our tests."], "values": {"sites": {"K1": {"Vzz_1e21_V_per_m2": 2.12, "asymmetry": 0.38, "Vzz_axis": "at 77° to its shortest bond (to S)", "isotope": "39K", "quadrupole_coupling_size_MHz": 3.09, "highest_NQR_line_MHz": 1.58}, "K2": {"Vzz_1e21_V_per_m2": -2.5, "asymmetry": 0.73, "Vzz_axis": "towards a neighbouring S", "isotope": "39K", "quadrupole_coupling_size_MHz": 3.65, "highest_NQR_line_MHz": 1.98}, "K3": {"Vzz_1e21_V_per_m2": 2.79, "asymmetry": 0.75, "Vzz_axis": "at 89° to its shortest bond (to S)", "isotope": "39K", "quadrupole_coupling_size_MHz": 4.07, "highest_NQR_line_MHz": 2.22}, "K4": {"Vzz_1e21_V_per_m2": 1.37, "asymmetry": 0.57, "Vzz_axis": "at 85° to its shortest bond (to S)", "isotope": "39K", "quadrupole_coupling_size_MHz": 1.99, "highest_NQR_line_MHz": 1.05}, "Zr": {"Vzz_1e21_V_per_m2": 2.91, "asymmetry": 0.58, "isotope": "91Zr", "quadrupole_coupling_size_MHz": 12.4, "highest_NQR_line_MHz": 3.51}, "S1": {"Vzz_1e21_V_per_m2": -1.35, "asymmetry": 0.58, "isotope": "33S", "quadrupole_coupling_size_MHz": 2.27, "highest_NQR_line_MHz": 1.2}, "S2": {"Vzz_1e21_V_per_m2": 1.19, "asymmetry": 0.63, "isotope": "33S", "quadrupole_coupling_size_MHz": 1.99, "highest_NQR_line_MHz": 1.06}, "S3": {"Vzz_1e21_V_per_m2": 1.44, "asymmetry": 0.72, "isotope": "33S", "quadrupole_coupling_size_MHz": 2.41, "highest_NQR_line_MHz": 1.31}, "S4": {"Vzz_1e21_V_per_m2": -0.83, "asymmetry": 0.68, "isotope": "33S", "quadrupole_coupling_size_MHz": 1.39, "highest_NQR_line_MHz": 0.747}}}, "structure": {"cell": {"a": 7.565, "b": 7.922, "c": 10.629, "alpha": 74.18, "beta": 82.53, "gamma": 68.98}, "sites": [["K", "2i", 0.2114, 0.5072, 0.0612], ["K", "2i", 0.2154, 0.2214, 0.4429], ["K", "2i", 0.2812, 0.0389, 0.8604], ["K", "2i", 0.2725, 0.5481, 0.6534], ["Zr", "2i", 0.2377, 0.8471, 0.2548], ["S", "2i", 0.0423, 0.17, 0.1707], ["S", "2i", 0.0422, 0.6527, 0.3189], ["S", "2i", 0.4225, 0.8156, 0.4314], ["S", "2i", 0.4714, 0.7214, 0.0977]], "relaxed_in": "r²SCAN+rVV10", "starting_structure": "a guess, made by putting other elements into another crystal's structure, and relaxing or resizing it with learned potentials"}, "ground_state": {"method": "r²SCAN+rVV10", "program": "dft", "energy_above_hull_meV_per_atom": 0, "magnetic_order": "none"}, "run_times": {"this_property": ["r²SCAN+rVV10 single point with electric field gradients (18 atoms, 75 k-points): 18 s on 16 vCPUs (Intel Xeon)."]}}